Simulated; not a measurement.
{"formula": "CuZnPtO4", "space_group": "Imma", "property": "Bader charges", "method": {"name": "r²SCAN+U (U = 3 eV on Cu), with Bader's analysis of the density", "program": "our DFT code", "known_error": "In our tests on over 100 crystals, our DFT code's and VASP's mean charges of an element differed by 0.01 e in the median, and by about 0.3 e at most, in perchlorates, where our DFT code's match a calculation with all the electrons."}, "notes": ["Sites are numbered by element in the order of the structure's list, and are given only where an element's atoms differ by 0.05 e or more.", "A Bader charge is not an oxidation state: in a salt it's usually smaller, and in an alloy it also counts how the atoms share the space.", "Our own script averages the atoms' charges, and gives any maximum of the density on a bond between two like atoms of a non-metal or metalloid to those atoms.", "The values leave out spin–orbit coupling.", "The remaining notes are on the crystal's structure and ground state.", "In our tests on ten oxides and oxychlorides of divalent Cu, the gap in r²SCAN with a U missed measured ones by 0.4 eV on average, and was from 1.0 too narrow to 0.4 too wide.", "r²SCAN+U can choose the wrong magnetic order, or give one to a crystal that really has none.", "Where Cu is beyond divalent, the gap and the moments can be false: r²SCAN with a U gave both to LaCuO₃, whose films are paramagnetic metals (Wang et al., arXiv:2504.07369, 2025)."], "structure": {"cell": {"a": 5.705, "b": 6.059, "c": 8.983}, "sites": [["Cu", "4c", 0.25, 0.25, 0.25], ["Zn", "4e", 0, 0.25, 0.6592], ["Pt", "4a", 0, 0, 0], ["O", "8h", 0, 0.0276, 0.2243], ["O", "8i", 0.2331, 0.25, 0.9839]], "relaxed_in": "r²SCAN+U (U = 3 eV on Cu)", "starting_structure": "a calculated one from the Alexandria database"}, "values": {"mean_charges_e": {"Cu": 1.22, "Zn": 1.34, "Pt": 1.61, "O": -1.04}, "charges_of_unlike_sites_e": {"O1": -1.08, "O2": -1.0}, "mean_basin_volumes_Å3": {"Cu": 9.1, "Zn": 10.9, "Pt": 12.2, "O": 11.4}}, "ground_state": {"method": "r²SCAN+U", "program": "our DFT code", "energy_above_hull_meV_per_atom": 0, "magnetic_order": "antiferromagnetic"}, "run_times": {"this_property": ["Our DFT code, r²SCAN+U single point with Bader charges (28 atoms, 180 k-points, spin-polarised): 1.9 min on 16 vCPUs (AMD EPYC)."]}}